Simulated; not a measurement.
{"formula": "Ba2La2NiW2O12", "space_group": "R-3m", "property": "Bader charges", "method": {"name": "r²SCAN+U (U = 2.4 eV on Ni and 3 eV on W), with Bader's analysis of the density", "program": "our DFT code", "known_error": "In our tests on over 100 crystals, our DFT code's and VASP's mean charges of an element differed by 0.01 e in the median, and by about 0.3 e at most, in perchlorates, where our DFT code's match a calculation with all the electrons."}, "notes": ["Sites are numbered by element in the order of the structure's list, and are given only where an element's atoms differ by 0.05 e or more.", "A Bader charge is not an oxidation state: in a salt it's usually smaller, and in an alloy it also counts how the atoms share the space.", "Our own script averages the atoms' charges, and gives any maximum of the density on a bond between two like atoms of a non-metal or metalloid to those atoms.", "The values leave out spin–orbit coupling.", "The remaining notes are on the crystal's structure and ground state.", "In our tests on oxides of divalent Mn or Ni, the gap in r²SCAN with a U was mostly too narrow, by up to 1.8 eV.", "r²SCAN+U can choose the wrong magnetic order, or give one to a crystal that really has none."], "caution": "The crystal's structure or ground state is in some doubt; see the notes after the results.", "values": {"mean_charges_e": {"Ba": 1.63, "La": 2.21, "Ni": 1.37, "W": 3.16, "O": -1.28}, "charges_of_unlike_sites_e": {"O1": -1.33, "O2": -1.23}, "mean_basin_volumes_Å3": {"Ba": 21.7, "La": 17.8, "Ni": 8.2, "W": 8.4, "O": 12.4}}, "structure": {"cell": {"a": 5.651, "c": 27.442}, "sites": [["Ba", "6c", 0, 0, 0.1329], ["La", "6c", 0, 0, 0.2939], ["Ni", "3a", 0, 0, 0], ["W", "6c", 0, 0, 0.4188], ["O", "18h", 0.1554, 0.8446, 0.6282], ["O", "18h", 0.1677, 0.8323, 0.2157]], "relaxed_in": "r²SCAN+U (U = 2.4 eV on Ni and 3 eV on W)", "starting_structure": "a calculated one from the Materials Project"}, "ground_state": {"method": "r²SCAN+U", "program": "our DFT code", "energy_above_hull_meV_per_atom": 20, "magnetic_order": "ferromagnetic", "kind_of_order_is_decided_in_this_method": false}, "notes_on_the_results": {"notes": ["The remaining notes are on the crystal's structure and ground state.", "The magnetic order is undecided, since the lowest states are too close to rank with confidence."]}, "run_times": {"this_property": ["Our DFT code, r²SCAN+U single point with Bader charges (19 atoms, 196 k-points, spin-polarised): 27 s on 16 vCPUs (AMD EPYC)."]}}